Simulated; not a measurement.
{"property": "binding energies and charge levels of a defect pair", "host": "wurtzite BeO", "formula": "BeO", "space_group": "P6_3mc", "defect": "Li on a site of Be next to Li on a site of Be", "symbol": "Li_Be–Li_Be", "method": "The defects' values and the gaps are calculated by DFT, and not measured. The main ones are the hybrid HSE06's, with PBE0's and r²SCAN's beside them where those were obtained. The program is the DFT code, a plane-wave PAW code, at 420 eV, with one mean-value k-point in each supercell. In every functional the cell is held at r²SCAN's lattice, and the host's sites and the distances between them are r²SCAN's. At each charge r²SCAN relaxed many starts in the small cell (sites, bonds made or broken, spins and random moves), and the best of those in the main cell. HSE06 then relaxed the best few at the charges that might be stable, with further starts where a carrier might settle on one atom. PBE0, whose gap is wider, relaxed HSE06's lowest states again. Charged cells have Kumagai and Oba's correction (Phys. Rev. B 89, 195205), by our own code, with the static permittivity. Band edges are the perfect crystal's in the same functional, a hybrid's from a coarse mesh plus r²SCAN's change to a fine one, and they aren't shifted to the measured gap. HSE06 also relaxed the pair's best r²SCAN state with more holes in bonds between anions. That wasn't done for its separate parts, so its bindings at positive charges and with the lowest Fermi level are null. r²SCAN's values, in either cell, are of its own lowest states, which may lack those bonds. Some of the pair's states weren't run in PBE0 or the large cell. As a check of the size, r²SCAN's lowest structures were relaxed again in the large cell. There is no spin–orbit coupling, dispersion term or vibrational energy. Each run's spin is collinear and fixed. Open shells with no net spin were tried only on dangling bonds in a covalent crystal, or where some moments had turned over by themselves. Holes on separate anions were mostly tried only with parallel spins, so their net spin is undecided.", "known_error": "Against 60 measured levels of pairs, most of them in Si and none a deep one in an oxide, this method's HSE06 missed by 0.09 eV on average and by at most 0.42, so close levels or spins may be in the wrong order, and 14 of the 60 came out metastable or at or beyond a band's edge. Against 18 measured binding energies HSE06 missed by 0.21 eV on average and by at most 0.74, nearly always binding too strongly. Other functionals' values weren't checked against measurements. Levels in wide-gap oxides and nitrides are probably less sure, since they move with the share of exact exchange. The large cell moved about 95% of r²SCAN's levels and bindings by 0.09 eV or less, though it tends to move a layered host's further. Searching 61 defects again, with three times the random moves, found a lower state in HSE06 for 5 of them, by 0.2 to 0.5 eV, and at 7 of 183 stable charges.", "definitions": "The two parts are nearest neighbours of their kinds of site, and an interstitial lies beside its partner or on an atom beside it. A binding energy is the separate parts' energy less the pair's, so it's positive where they attract. At a fixed charge the parts share it in the cheapest way that their counted states allow, which may leave a hole (h⁺) or an electron (e⁻) to the crystal. At a given Fermi level each has its own stable charge, and electrons come and go at that level. A neutral defect is the lowest of its neutral state and its charged ones with their carriers given to the crystal, at the band's edge or self-trapped. Each charge has the lowest sites, shape and spin that were found for it, so a level may join states on unlike sites. Levels are thermodynamic. Stable charges, structures and unlabelled values are HSE06's. A level at or just beyond an edge is of a localised state, and may lie inside the real gap, above all where HSE06's is too narrow. Another functional's values are for the same charges, from its own valence band, and may lie outside its own gap. They're left out where no such state was obtained in it, or its lowest isn't counted. A state isn't counted if a carrier has over 30% of its weight spread on the far half of the atoms, so shallow, hydrogen-like levels are missing, and such a donor or acceptor shows as charged across the gap. Nor is one in which the host breaks down at an extreme charge, by joining its anions with more holes than the parts bring or by further atoms leaving their sites, though most that have a milder charge's shape do count, as do most pairs with v_O at +2. Such states weren't searched in full. A state's energy is its cell's less the perfect cell's, with its electrons exchanged at the valence band's top and no reservoir for its atoms. Its nearest atoms are in Å from its middle. An atom's moment is the spin in its share of the cell, which can be a neighbour's dangling bond's. A small v is a vacancy.", "notes_with_values_in_HSE06_unless_they_name_another_method": ["Some of these results are doubtful; see the notes after them."], "band_gap_eV": {"HSE06": 9.58, "PBE0": 10.33, "r2SCAN": 8.55}, "binding_energies": {"at_fixed_charge": [{"reaction": "Li_Be(0) + Li_Be(+1) → Li_Be–Li_Be(+1)", "binding_eV": null}, {"reaction": "Li_Be(0) + Li_Be(0) → Li_Be–Li_Be(0)", "binding_eV": {"HSE06": 0.49, "r2SCAN": 0.29, "r2SCAN_in_the_large_cell": 0.24}}, {"reaction": "Li_Be(-1) + Li_Be(0) → Li_Be–Li_Be(-1)", "binding_eV": {"HSE06": 0.43, "PBE0": 0.44, "r2SCAN": 0.3, "r2SCAN_in_the_large_cell": 0.28}}, {"reaction": "Li_Be(-1) + Li_Be(-1) → Li_Be–Li_Be(-2)", "binding_eV": {"HSE06": -0.82, "PBE0": -0.82, "r2SCAN": -0.82, "r2SCAN_in_the_large_cell": -0.82}}], "by_fermi_level_in_HSE06": [{"fermi_level": "the valence band's top", "reaction": "Li_Be(+1) + Li_Be(+1) + e⁻ → Li_Be–Li_Be(+1)", "binding_eV": null}, {"fermi_level": "mid-gap", "reaction": "Li_Be(-1) + Li_Be(-1) → Li_Be–Li_Be(-2)", "binding_eV": {"HSE06": -0.82}}, {"fermi_level": "the conduction band's bottom", "reaction": "Li_Be(-1) + Li_Be(-1) → Li_Be–Li_Be(-2)", "binding_eV": {"HSE06": -0.82}}], "between_neutral_defects_in_HSE06": {"binding_eV": {"HSE06": 0.49}, "with_their_carriers_in_the_crystal": []}, "further_apart_in_r2SCAN": {"charge": -2, "about": "Some pairings beyond nearest neighbours, on the nearest pair's kinds of site, each relaxed once at its spin, with no search. A negative energy means that it's bound more strongly.", "pairings": [{"sites_apart_Å": 3.8, "energy_above_the_nearest_pair_eV": {"r2SCAN": -0.33}}, {"sites_apart_Å": 3.8, "energy_above_the_nearest_pair_eV": {"r2SCAN": -0.32}}]}}, "stable_charges_in_HSE06": [1, 0, -1, -2], "charge_transition_levels": [{"transition": "(+1/0)", "above_valence_band_eV": {"HSE06": 0.35, "r2SCAN": -0.17, "r2SCAN_in_the_large_cell": -0.12}, "below_conduction_band_in_HSE06_eV": 9.23}, {"transition": "(0/-1)", "above_valence_band_eV": {"HSE06": 0.94, "r2SCAN": 0.35, "r2SCAN_in_the_large_cell": 0.35}, "below_conduction_band_in_HSE06_eV": 8.63}, {"transition": "(-1/-2)", "above_valence_band_eV": {"HSE06": 2.14, "PBE0": 2.52, "r2SCAN": 1.48, "r2SCAN_in_the_large_cell": 1.48}, "below_conduction_band_in_HSE06_eV": 7.44}], "parts_alone": {"Li_Be": {"stable_charges_in_HSE06": [1, 0, -1], "charge_transition_levels": [{"transition": "(+1/0)", "above_valence_band_eV": {"HSE06": 0.1, "PBE0": 0.47, "r2SCAN": -0.18, "r2SCAN_in_the_large_cell": -0.15}, "below_conduction_band_in_HSE06_eV": 9.48}, {"transition": "(0/-1)", "above_valence_band_eV": {"HSE06": 0.88, "PBE0": 1.26, "r2SCAN": 0.36, "r2SCAN_in_the_large_cell": 0.39}, "below_conduction_band_in_HSE06_eV": 8.69}]}}, "states": [{"method": "HSE06", "charge": 2, "stable_for_fermi_levels_eV": null, "net_spin_μB": 2, "structure": "One Li lies 0.32 Å from a 4-fold site of Be, with 4 O at 1.77 to 2.18 Å. One Li lies 0.45 Å from a 4-fold site of Be, with 4 O at 1.69 to 1.83 Å. Those two atoms are 2.76 Å apart. Of the host's other atoms, these have drawn together: O–O from 2.69 to 1.48 Å. Of the host's other atoms, these have drawn apart: O–Be from 1.64 to 2.68 Å. Its largest moments, in μB, are 0.75 on O and 0.70 on O.", "energy_eV": {"HSE06": -214.286}, "of_which_Kumagai_Oba_correction_eV": 0.874}, {"method": "HSE06", "charge": 1, "stable_for_fermi_levels_eV": [0.0, 0.35], "net_spin_μB": 1, "structure": "One Li lies 0.37 Å from a 4-fold site of Be, with 5 O at 1.77 to 2.32 Å. One Li lies 0.38 Å from a 4-fold site of Be, with 4 O at 1.70 to 1.81 Å. Those two atoms are 2.67 Å apart. Of the host's other atoms, these have drawn together: O–O from 2.69 to 1.48 Å. Of the host's other atoms, these have drawn apart: O–Be from 1.64 to 2.69 Å. Its largest moments, in μB, are 0.75 on O.", "energy_eV": {"HSE06": -214.611}, "of_which_Kumagai_Oba_correction_eV": 0.205, "nearest_atoms": ["Li -0.80 -1.04 -0.26", "Li 0.80 1.04 0.26", "O 2.04 0.23 -0.57", "O 0.50 1.12 1.94", "O -0.03 2.27 -0.64", "O 0.64 -2.03 -0.50", "O -2.29 -2.01 -0.48", "O -0.77 0.99 -0.64", "O -0.86 -1.21 1.95"], "next_state_found": {"method": "HSE06", "higher_by_eV": {"HSE06": 0.06}, "net_spin_μB": 1, "structure": "One Li lies on a 4-fold site of Be, with 4 O at 1.80 to 2.09 Å. One Li lies 0.38 Å from a 4-fold site of Be, with 4 O at 1.70 to 1.81 Å. Those two atoms are 2.67 Å apart. Of the host's other atoms, these have drawn together: O–O from 2.69 to 1.48 Å. Of the host's other atoms, these have drawn apart: O–Be from 1.64 to 2.69 Å. Its largest moments, in μB, are 0.75 on O."}}, {"method": "HSE06", "charge": 0, "stable_for_fermi_levels_eV": [0.35, 0.94], "net_spin_μB": 0, "structure": "One Li lies on a 4-fold site of Be, with 4 O at 1.79 to 2.26 Å. One Li lies 0.37 Å from a 4-fold site of Be, with 4 O at 1.71 to 1.77 Å. Those two atoms are 2.66 Å apart. Of the host's other atoms, these have drawn together: O–O from 2.69 to 1.49 Å. Of the host's other atoms, these have drawn apart: O–Be from 1.64 to 2.68 Å.", "energy_eV": {"HSE06": -214.266}, "of_which_Kumagai_Oba_correction_eV": 0, "nearest_atoms": ["Li -0.78 -1.07 -0.11", "Li 0.78 1.07 0.11", "O 2.08 0.34 -0.72", "O 0.54 1.23 1.80", "O 0.01 2.38 -0.79", "O -0.74 1.09 -0.80", "O 0.68 -1.93 -0.68", "O -2.28 -1.92 -0.67", "O -0.82 -1.07 1.69"], "next_state_found": {"method": "HSE06", "higher_by_eV": {"HSE06": 0.18}, "net_spin_μB": 2, "structure": "One Li lies on a 4-fold site of Be, with 4 O at 1.77 to 1.89 Å. One Li lies on a 4-fold site of Be, with 4 O at 1.76 to 1.93 Å. Those two atoms are 2.79 Å apart. Its largest moments, in μB, are 0.78 on O and 0.74 on O."}}, {"method": "HSE06", "charge": -1, "stable_for_fermi_levels_eV": [0.94, 2.14], "net_spin_μB": 1, "structure": "One Li lies on a 4-fold site of Be, with 4 O at 1.77 to 1.87 Å. One Li lies on a 4-fold site of Be, with 4 O at 1.76 to 1.97 Å. Those two atoms are 2.75 Å apart. Its largest moments, in μB, are 0.79 on O.", "energy_eV": {"HSE06": -213.322}, "of_which_Kumagai_Oba_correction_eV": 0.261, "nearest_atoms": ["Li -0.69 0.40 1.12", "Li 0.69 -0.40 -1.12", "O -0.78 0.45 -1.55", "O -0.61 2.09 0.60", "O -2.11 -0.52 0.60", "O 0.74 -2.13 -1.55", "O 2.22 0.43 -1.55", "O -0.58 0.34 2.96", "O 0.91 -0.53 0.83"], "next_state_found": {"method": "HSE06", "higher_by_eV": {"HSE06": 0.04}, "net_spin_μB": 1, "structure": "One Li lies on a 4-fold site of Be, with 4 O at 1.77 to 1.89 Å. One Li lies on a 4-fold site of Be, with 4 O at 1.77 to 1.89 Å. Those two atoms are 2.75 Å apart. Its largest moments, in μB, are 0.79 on O."}}, {"method": "HSE06", "charge": -2, "stable_for_fermi_levels_eV": [2.14, 9.58], "net_spin_μB": 0, "structure": "One Li lies on a 4-fold site of Be, with 4 O at 1.76 to 1.85 Å. One Li lies on a 4-fold site of Be, with 4 O at 1.78 to 1.83 Å. Those two atoms are 2.65 Å apart.", "energy_eV": {"HSE06": -211.186}, "of_which_Kumagai_Oba_correction_eV": 1.03, "nearest_atoms": ["Li -0.67 0.39 1.08", "Li 0.67 -0.39 -1.08", "O 0.82 -0.47 0.69", "O -0.68 2.12 0.52", "O -2.17 -0.47 0.52", "O -0.83 0.48 -1.65", "O 0.67 -2.11 -1.67", "O 2.16 0.48 -1.67", "O -0.68 0.39 2.92"]}, {"method": "HSE06", "charge": -3, "stable_for_fermi_levels_eV": null, "net_spin_μB": 1, "structure": "One Li lies on a 4-fold site of Be, with 4 O at 1.78 to 1.84 Å. One Li lies on a 4-fold site of Be, with 4 O at 1.76 to 1.86 Å. Those two atoms are 2.63 Å apart. Of the host's other atoms, these have drawn together: Be–Be from 2.69 to 2.23 Å, Be–Be from 2.69 to 2.25 Å and Be–Be from 2.69 to 2.23 Å. Its largest moments, in μB, are 0.22 on Be, 0.21 on Be and 0.20 on Be.", "energy_eV": {"HSE06": -200.609}, "of_which_Kumagai_Oba_correction_eV": 2.161}, {"method": "HSE06", "charge": -4, "stable_for_fermi_levels_eV": null, "net_spin_μB": 0, "structure": "One Li lies on a 4-fold site of Be, with 4 O at 1.79 to 1.86 Å. One Li lies on a 4-fold site of Be, with 4 O at 1.77 to 1.87 Å. Those two atoms are 2.62 Å apart. Of the host's other atoms, these have drawn together: Be–Be from 2.69 to 1.92 Å, Be–Be from 2.69 to 1.94 Å and Be–Be from 2.69 to 1.91 Å. Of the host's other atoms, these have drawn apart: Be–O from 1.64 to 2.27 Å, Be–O from 1.64 to 2.26 Å and Be–O from 1.64 to 2.28 Å.", "energy_eV": {"HSE06": -190.924}, "of_which_Kumagai_Oba_correction_eV": 3.835}], "search": {"charges_tried": [-4, -3, -2, -1, 0, 1, 2], "r2SCAN_relaxations_in_the_small_cell": 332, "r2SCAN_relaxations_in_the_main_cell": 44, "HSE06_relaxations": 40}, "host_crystal": {"lattice": "relaxed in r²SCAN", "primitive_cell_Å": ["2.6903 0.0000 0.0000", "-1.3452 2.3299 0.0000", "0.0000 0.0000 4.3696"], "atoms_Å": ["Be 0.0000 1.5532 0.0005", "Be 1.3452 0.7766 2.1854", "O 0.0000 1.5532 1.6512", "O 1.3452 0.7766 3.8360"], "static_permittivity_in_r2SCAN_xx_yy_zz": [6.7, 6.7, 7.5], "supercells": {"small": {"atoms": 104, "nearest_image_Å": 9.7}, "main": {"atoms": 224, "nearest_image_Å": 12.5, "matrix": [[-3, -5, 1], [-5, -3, -1], [4, 1, -2]], "k_point": [0.105, -0.188, -0.333]}, "large": {"atoms": 456, "nearest_image_Å": 16}}}, "notes_on_the_results": {"notes_with_values_in_HSE06_unless_they_name_another_method": ["Li_Be–Li_Be(+1) has more bonds between the host's anions than at -2, so its further holes may be held by the rearranged host as much as by the defect."]}, "run_times": ["search of many r²SCAN relaxations, four at a time, in the small cell, 8 runs (104 atoms): 477 to 1,047 s each on 16 vCPUs (AMD EPYC, Intel Xeon).", "r²SCAN relaxation, in the main cell, 47 runs: 31 to 278 s each on 8 vCPUs (AMD EPYC, Intel Xeon).", "HSE06 band edges, in the primitive cell (4 atoms): 8 s on 32 vCPUs (AMD EPYC).", "r²SCAN band edges, in the primitive cell, 2 runs (4 atoms): 6 to 8 s each on 32 vCPUs (AMD EPYC).", "HSE06 relaxation, in the main cell, 26 runs: 5 to 24 s each on one H100.", "r²SCAN relaxation, in the large cell, 5 runs: 4 to 10 s each on one H100.", "PBE0 relaxation, in the main cell, 5 runs: 5 to 10 s each on one H100.", "PBE0 band edges, in the primitive cell (4 atoms): 6 s on 32 vCPUs (AMD EPYC).", "HSE06 relaxation, in the main cell, 15 runs: 321 to 1,186 s each on 16 vCPUs (Intel Xeon)."]}